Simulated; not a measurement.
{"formula": "ScAuSn", "space_group": "P6_3mc", "property": "band gap", "method": {"name": "HSE06, without phonons or spin–orbit coupling, but for the values that name the coupling", "program": "dft", "known_error": "In our tests HSE06 closed several narrow gaps, of up to 0.3 eV, and an optical one of 0.75 eV. A zero can also be false where the real crystal has a lower symmetry."}, "structure": {"cell": {"a": 4.543, "c": 7.205}, "sites": [["Sc", "2a", 0, 0, 0], ["Au", "2b", "1/3", "2/3", 0.157], ["Sn", "2b", "1/3", "2/3", 0.7695]], "relaxed_in": "r²SCAN", "starting_structure": "a calculated one from the Open Quantum Materials Database"}, "values": {"band_gap_eV": 0.0, "band_gap_with_spin_orbit_eV": 0.0}, "ground_state": {"method": "r²SCAN", "program": "dft", "energy_above_hull_meV_per_atom": 95, "band_gap_eV": 0.0, "band_gap_with_spin_orbit_eV": 0.0, "magnetic_order": "none"}, "notes_on_the_results": {"notes": ["The valence and conduction bands overlap, by at least 0.58 eV.", "When HSE06 is made self-consistent with spin–orbit coupling, any gap is still under 0.05 eV.", "The remaining notes are on the crystal's structure and ground state.", "The crystal lies 95 meV per atom above another structure of this formula, a measured one (COD 1510293) in space group F-43m."]}, "run_times": {"this_property": ["HSE06 single point with band energies (6 atoms, 144 k-points, bands at 2 k-points): 31 s on 16 vCPUs (Intel Xeon).", "HSE06+SOC single point with band energies (6 atoms, 144 k-points, bands at 1 k-point): 3.8 min on 16 vCPUs (Intel Xeon).", "Together these used 70 vCPU-minutes."]}}